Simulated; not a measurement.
{"formula": "ZnAs2", "space_group": "P2_1/c", "property": "the band gap in LAK, TASK, mTASK or HLE17, semilocal stand-ins for a hybrid", "method": {"name": "a meta-GGA made for gaps, starting from the crystal as relaxed in r²SCAN", "program": "VASP 6.6.1", "settings": {"functional": "mTASK"}, "run_in": "mTASK", "in_general": "Each meta-GGA is self-consistent on the ground state's structure and magnetic order, without spin–orbit coupling. Against measured gaps, our mean signed errors for s–p semiconductors and for insulators over 4.5 eV were: TASK +0.1 and −0.5 eV, mTASK +0.4 and +0.5, LAK −0.2 and −2.4, HLE17 −0.3 and −1.7, and r²SCAN −0.6 and −2.5. All were low for oxides with empty d shells, and TASK averaged −0.7 in oxides and fluorides. VASP gives the levels, and our own scripts find the band edges. Any check in GPAW calls Libxc through a wrapper of our own for LAK and HLE17, and makes some of its PAW files afresh."}, "structure": {"cell": {"a": 9.274, "b": 7.69, "c": 8.015, "beta": 102.48}, "sites": [["Zn", "4e", 0.0817, 0.2493, 0.3946], ["Zn", "4e", 0.3888, 0.6002, 0.2232], ["As", "4e", 0.067, 0.7442, 0.8924], ["As", "4e", 0.2377, 0.5127, 0.4329], ["As", "4e", 0.2434, 0.5082, 0.9364], ["As", "4e", 0.3852, 0.5759, 0.7194]], "relaxed_in": "r²SCAN", "starting_structure": "a measured one from the Crystallography Open Database"}, "values": {"band_gap_in_mTASK_in_eV": 1.03, "excess_of_the_least_direct_gap_over_the_band_gap_in_mTASK_in_eV": 0}, "notes_on_the_results": {"notes": ["Band gap in mTASK, by VASP, on the structure that r²SCAN gave: 1.03 eV, direct, at Γ.", "Band gap in r²SCAN itself, by our DFT code in the ground state: 0.52 eV, direct, at Γ."]}, "run_times": {"this_calculation": ["VASP, mTASK ground state and band-edge search (24 atoms, 36 k-points): 15 min on 16 vCPUs (Intel Xeon)."]}}